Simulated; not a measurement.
{"step": "TiBr4* + SiH3* → TiBr3* + SiH3Br*", "face": "C49-TiSi₂(021)", "about": "Part of a network of reactions for the thermal atomic layer deposition of TiSi2 on itself. The slab was cut from the crystal at rev-vdW-DF2's lattice (a = 3.537, b = 13.585, c = 3.572 Å), and is 8.6 Å thick, with its lowest 56% of atoms held and Si outermost. In rev-vdW-DF2 it had the lowest surface energy, by only 0.1%, of 34 endings of 9 low-index faces that aren't polar, each in its smallest cell, at chemical potentials midway between those of the film's equilibria with its two neighbouring solids. In rev-vdW-DF2's tests of this slab with Cl, CO and an adatom, a finer k-mesh than the energies' moved an energy of adsorption by up to 0.010 eV (0.7%), a wider cell (where the site was the same) by 0.01 eV (0.8%), and more held layers by 0.04 eV (3.3%), where the percentages are of those energies' mean size. By rev-vdW-DF2's static energies this ending would take up more Si even at the film's Si-poor limit, so a lone fragment here binds to a face that would probably be partly covered. The solid TiSi2 of a cycle's reactions is the usual form, against which this one's static energy is -0.015 eV an atom in rev-vdW-DF2. The film is taken to be this form of the crystal, though it may grow in another, or be amorphous.", "method": "Plane-wave PAW DFT in our DFT code. rev-vdW-DF2 made the structures and vibrations, from starts that learned potentials proposed, and r²SCAN+rVV10, optB88-vdW and RPBE are single points on those structures. optB88-vdW is close kin to rev-vdW-DF2, so their agreement shows little, and RPBE has no dispersion, so it binds large fragments too weakly. A star marks what is adsorbed. Each fragment is alone in its cell on a clean face, where a film that grows is crowded and rough. Energies are electronic, with no zero-point energy unless they say so. The slab is Ti30Si60, with its lowest 50 atoms held, in a cell of 1.36 nm² by 27.5 Å, with a dipole correction. Its k-mesh is 2×2 shifted for structures and 3×3 for energies, which are extrapolated from a Gaussian smearing of 0.2 eV. Each energy had a search for lower electronic states. rev-vdW-DF2's also tested for a magnet, and the other methods have spin only where it found one. Wavenumbers are with the slab held still, so by the reduced mass the stretch of a bond to one of its atoms is too low, by up to about half where that atom is much the lighter. Reactants and products are each at their lowest found, and apart, from runs that aren't among those timed here. For a metal complex that any cycle doses, a whole silane, H2, O2, O3 and N2O, that is only among the forms in which it lands from the gas. Atoms count as bonded within 1.22 times the sum of their covalent radii plus 0.1 Å, and hollows of different stacking aren't told apart.", "search": "The learned potential PET-MAD began 36 scans and 80 guesses with the bonds half made, and refined the lowest. Another learned potential climbed from 32 copies of the lowest tops. DFT tried 1 of the lowest paths, and a lower one may exist. Moves between sites and conformers are taken to be faster than the step. One calculator jumped between all these structures, which is the likely cause of any warning on its trajectory's energy.", "known_errors": ["Against 15 barriers of small molecules on Ru, Rh, Ir and NiAl, derived from measurements (three are those of functionals that match molecular beams, one of them RPBE), the mean absolute error was 0.41 eV (46% of the mean size) in rev-vdW-DF2, 0.50 (55%) in r²SCAN+rVV10, 0.35 (39%) in optB88-vdW and 0.16 (18%) in RPBE. On average rev-vdW-DF2 put the 7 from the gas 0.56 eV (77%) too low, the 5 splittings on the surface 0.29 eV (31%) too low and the 3 recombinations 0.28 eV (22%) too high. In rev-vdW-DF2, 29 differences between them of over 0.2 eV (0.87 on average) were 58% off, and 86% had the right sign. So rev-vdW-DF2 missed our pass mark (0.2 eV and 25%, with differences under 50% off and 85% right in sign). RPBE met it. Trends between faces are barely tested. No measured case had a halogen, a precursor or a large ligand, or was on Mo or a silicide.", "In all 26 whole reactions that were checked against tabulated enthalpies (of metal halides, carbonyls and RuO₄), all four methods put the way from the gaseous precursor to the film too far uphill, by a mean 1.6 to 1.9 eV a molecule (47% to 57% of the mean size). Their spread doesn't show this error, and how it's shared among the steps is unknown.", "A random 162 steps were searched again on PET-MAD alone, about three times as hard and from another seed. In rev-vdW-DF2 its top was over 0.1 eV lower (about 14% of a typical barrier) in 24, and that much higher in 11. Only 10 of the lower ones were converged saddles that lead to the products, and those were at most 0.5 eV lower.", "As a test of the program alone, VASP made r²SCAN+rVV10 single points on the same structures for 1099 steps of smaller fragments without spin. Its barriers differed from our DFT code's by a mean 0.004 eV (0.6% of their mean size), and by at most 0.03."], "outcome": "The top is a saddle that was converged on DFT's forces, with a negative curvature along its mode. DFT relaxations from its two sides gave the structures before and after it. Those could stop at 0.05 eV/Å, so either may be a shelf and no true minimum. It's the highest point of a path of several stages, not all of which DFT followed.", "top_above_the_reactants_eV": {"rev-vdW-DF2": 0.71, "r²SCAN+rVV10": 0.82, "optB88-vdW": 0.88, "RPBE": 1.15, "range": "0.44 eV, 49% of their mean size (0.17 eV without RPBE)"}, "reaction_energy_eV": {"rev-vdW-DF2": -0.08, "r²SCAN+rVV10": -0.09, "optB88-vdW": 0.01, "RPBE": 0.67, "range": "0.76 eV, 358% of their mean size (0.10 eV without RPBE)", "signs": "differ, but only by RPBE's"}, "rates": {"about": "By transition-state theory, at kT/h over the highest in free energy of the top and the two sides, with no tunnelling, diffusion or count of equivalent paths. Where two fragments meet, a constant is per site, and is to be multiplied by both coverages. The adsorbate's atoms vibrate harmonically on a rigid slab, with imaginary modes and those under 50 cm⁻¹ raised to that, which understates the entropy of what is loosely bound.", "°C": [200, 300, 400], "forward": {"rev-vdW-DF2_zero_point_change_to_the_top_eV": -0.06, "rev-vdW-DF2_prefactor_over_the_top_at_300_°C_per_s": "1.3e+12", "log10_rate_constant_per_s": {"rev-vdW-DF2": [5.2, 6.4, 7.3], "r²SCAN+rVV10": [4.0, 5.4, 6.4], "optB88-vdW": [3.4, 4.9, 6.0], "RPBE": [0.4, 2.5, 3.9], "range": [4.8, 3.9, 3.4], "range_without_RPBE": [1.8, 1.5, 1.3]}}, "backward": {"rev-vdW-DF2_zero_point_change_to_the_top_eV": -0.07, "rev-vdW-DF2_prefactor_over_the_top_at_300_°C_per_s": "6.3e+12", "log10_rate_constant_per_s": {"rev-vdW-DF2": [5.1, 6.5, 7.5], "r²SCAN+rVV10": [3.8, 5.4, 6.5], "optB88-vdW": [4.3, 5.8, 6.8], "RPBE": [8.3, 9.1, 9.7], "range": [4.5, 3.7, 3.2], "range_without_RPBE": [1.3, 1.1, 1.0]}}}, "in_rev-vdW-DF2": {"apart": {"TiBr4*": "no bond to the slab", "SiH3*": "Si to 1 Si and 1 Ti; H to 1 Ti", "TiBr3*": "Ti to 2 Si and 2 Ti; Br to 2 Ti (×2)", "SiH3Br*": "Si to 1 Ti; H to 1 Ti"}, "along_the_path": {"before": {"eV_against_the_top_on_the_structures_mesh": -1.09, "parting_Ti1–Br3_Å": 3.09, "forming_Br3–Si6_Å": 4.24, "bonded": "Ti to 2 Si and 2 Ti; Br to 1 Si and 1 Ti; Br to 1 Ti; Si to 1 Si and 1 Ti; H to 1 Ti"}, "top": {"eV_against_the_top_on_the_structures_mesh": 0.0, "parting_Ti1–Br3_Å": 4.71, "forming_Br3–Si6_Å": 2.51, "bonded": "Ti to 2 Si and 2 Ti; Br to 1 Si; Br to 1 Ti; Si to 2 Si and 1 Ti; H to 1 Si and 1 Ti"}, "after": {"eV_against_the_top_on_the_structures_mesh": -0.02, "parting_Ti1–Br3_Å": 5.08, "forming_Br3–Si6_Å": 2.35, "bonded": "Ti to 2 Si and 2 Ti; Br to 1 Ti; Si to 2 Si and 1 Ti; H to 1 Si and 1 Ti"}}, "at_the_top": {"bonds_to_the_slab_Å": {"Ti1–Si(s)": [2.58, 2.6], "Ti1–Ti(s)": [3.29, 3.41], "Br3–Si(s)": [2.66], "Br5–Ti(s)": [3.07], "Si6–Si(s)": [2.56, 2.81], "Si6–Ti(s)": [2.7], "H7–Si(s)": [1.83], "H7–Ti(s)": [1.83]}, "own_bonds_Å": {"Ti1–Br2": 2.39, "Ti1–Br4": 2.41, "Ti1–Br5": 2.44, "Br3–Si6": 2.51, "Si6–H7": 1.84, "Si6–H8": 1.5, "Si6–H9": 1.5}, "bader_charge_e": -0.58, "bader_charges_e": {"Ti1": 1.48, "Br2": -0.49, "Br3": -0.53, "Br4": -0.49, "Br5": -0.5, "Si6": 1.68, "H7": -0.5, "H8": -0.62, "H9": -0.62}, "work_function_eV": {"clean": 4.95, "with_it": 5.29}, "d_band_centre_of_the_bonded_atoms_when_clean_eV": 1.01, "largest_move_of_a_slab_atom_Å": 0.18, "wavenumbers_cm-1": "32i 14 25 38 39 57 64 69 79 94 96 138 142 192 231 240 301 319 457 602 628 683 797 876 1336 2057 2072", "structure_Å": "Ti1 0.00 0.00 1.83; Br2 0.82 -1.79 3.17; Br3 -3.23 -3.39 2.32; Br4 -1.87 0.95 3.03; Br5 1.63 1.82 1.81; Si6 -5.61 -3.43 1.53; H7 -4.91 -2.29 0.28; H8 -5.97 -2.17 2.26; H9 -6.01 -4.61 2.37; Ti(s) 1.06 1.27 -1.15; Ti(s) -1.07 -1.21 -1.03; Si(s) -1.42 1.22 0.01; Si(s) 1.41 -1.18 0.02; Si(s) -2.66 -3.16 -0.27; Ti(s) -5.30 -3.36 -1.15; Si(s) -5.04 -5.73 0.01; Si(s) -7.73 -3.40 0.08; Si(s) -5.51 -0.64 -0.27"}}, "notes": ["TiBr4* is taken as it lands from the gas, with no full bond from its Ti to the slab. A form with one may be much lower, and may be the one in which it lands on another face.", "SiH3Br* is taken as it lands from the gas, with no full bond from its Si to the slab. A form with one may be much lower, and may be the one in which it lands on another face."], "doubts": ["Some of these results are doubtful; see the notes after them."], "notes_on_the_results": {"doubts": ["TiBr3* moves an atom of the slab by 1.33 Å, so it doesn't simply lie on the face as that was cut.", "The minimum just before the top, with the reactants side by side, lies 0.40 eV below them apart, so the barrier from there is that much higher."]}, "run_times": ["a search for a fragment's poses with the learned potential PET-MAD (95 atoms): 540 s on 16 vCPUs (AMD EPYC).", "a search for a step's saddles with the learned potential PET-MAD (99 atoms): 3,524 s on 16 vCPUs (Intel Xeon).", "rev-vdW-DF2 search for a saddle and its ends in our DFT code, with the learned potential PET-MAD choosing the steps (99 atoms): 2,943 s on 16 vCPUs (AMD EPYC).", "rev-vdW-DF2 relaxation of a slab in our DFT code (90 atoms): 52 s on 16 vCPUs (Intel Xeon).", "rev-vdW-DF2 single point on a slab in our DFT code, with a search for lower electronic states, 3 runs (90 to 99 atoms): 22 to 345 s each on 16 vCPUs (AMD EPYC).", "r²SCAN+rVV10 single point on a slab in our DFT code, with a search for lower electronic states, 2 runs (90 to 99 atoms): 124 to 262 s each on 16 vCPUs (AMD EPYC, Intel Xeon).", "optB88-vdW single point on a slab in our DFT code, with a search for lower electronic states, 2 runs (90 to 99 atoms): 68 to 69 s each on 16 vCPUs (Intel Xeon).", "RPBE single point on a slab in our DFT code, with a search for lower electronic states, 2 runs (90 to 99 atoms): 38 to 83 s each on 16 vCPUs (AMD EPYC, Intel Xeon).", "searches for saddles and their ends with a learned potential, and not DFT (99 atoms): 15 s on one shared H100.", "rev-vdW-DF2 force constants of an adsorbate by finite differences in our DFT code, 2 runs (99 atoms): 351 to 967 s each on 16 vCPUs (AMD EPYC, Intel Xeon)."]}